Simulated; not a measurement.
{"material": "amorphous SiO₂/largely crystalline HfO₂ with an oxide layer of 50% V and 50% Y", "family": "dipole layers between amorphous silica and largely crystalline hafnia", "design": {"dopant": "V", "codopant": "Y", "share": 50}, "added_cations_1e14_per_cm2": {"V": 3.63, "Y": 3.63}, "method": "Learned potentials made this structure. NEP89 quenched the two films, and PET-MAD relaxed them, and then, with every mass set to 25 u, melted the middle of the stack at 5000 K, held it at 3200 K for 4.5 ps, cooled it to 1400 K in 9 ps and then to 100 K, and relaxed it. r²SCAN at 500 eV (PAW, Γ point, dipole correction) then relaxed it for up to 12 steps, towards 0.12 eV/Å. Atoms tagged 0 stayed where the potentials put them, and those tagged 2 moved as one body. The undoped stacks' and crystalline oxides' values were calculated beforehand in the DFT code, with the same PAW files. A threshold shift is the vacuum step of a blank, which is the same stack with a layer of HfO₂, less this stack's.", "check_against_measurements": "This method missed its check: for six elements, differences between mean shifts were 0.32 V off, where 0.25 was allowed and predicting no change gives 0.44. That supports a large change's direction, and not its size. The other quantities are unchecked. No measured shift was compared for V. Measured with Y alone, in other stacks: −0.14 V for 0.1 nm of its oxide, and −0.22 V for 0.7 nm (Zheng et al., IEEE Transactions on Electron Devices, 2022).", "limits": "There is no silicon channel, gate metal or fixed charge, and the layer was put at the interface by hand. The potentials have no explicit long-range electrostatics. PET-MAD's energies favour large dipoles more than r²SCAN's do, so it probably exaggerates differences between layers. The slab's free faces can set its gap. The melt's height is fixed by an assumed volume for each oxide, which the added thickness mostly repeats.", "note": "This is one small glass. Its step scatters from glass to glass by 0.6 to 1.2 V, depending on the layer, so only the mean of many is a prediction. A state's shares are as the DFT code divides it among the atoms, and another division would give other shares.", "zero_of_the_shifts": "The blank only adds HfO₂ to HfO₂, which should shift nothing, yet its vacuum step lies 0.26 ± 0.05 V from that of the stack with no layer, for an unknown cause. So the zero of these shifts is unsure by about that much, and those from the blank were mostly more negative than the measured ones. This layer's mean shift is negative from the blank and positive from the stack with no layer, so the calculation doesn't show which way it moves a threshold.", "threshold_shift_of_all_cells_V": {"mean": -0.261, "standard_error": 0.068, "cells": 127, "mean_from_the_stack_with_no_layer": 0.007}, "r2SCAN": {"vacuum_step_hafnia_less_silica_eV": -1.098, "slab_gap_eV": 2.245, "highest_filled_state_shares": {"O": 0.95, "Si": 0.0, "Hf": 0.04, "Y": 0.0, "V": 0.0}, "lowest_empty_state_shares": {"O": 0.26, "Si": 0.0, "Hf": 0.04, "Y": 0.0, "V": 0.71}, "threshold_shift_V": -0.901, "largest_force_left_eV_per_angstrom": 0.068, "dopants": {"V": {"effective_coordination_number": 4.01, "oxygen_bond_angstrom": 1.73, "share_of_its_oxygens_on_Si": 0.0, "share_of_its_oxygens_on_Hf": 0.82}, "Y": {"effective_coordination_number": 5.56, "oxygen_bond_angstrom": 2.274, "share_of_its_oxygens_on_Si": 0.17, "share_of_its_oxygens_on_Hf": 0.79}}, "Si_O_Si_bridges": 46, "oxygens_on_one_Si": 4, "O_O_bonds": 0}, "HSE06_on_that_structure": {"vacuum_step_hafnia_less_silica_eV": -1.156, "slab_gap_eV": 3.423}, "structure_from_the_learned_potentials": {"cell_angstrom": [10.5, 10.5, 30.0], "elements": "O O O O Si O O Si O O O Si O O Si O O Si O O O O O O O O O O Si O Si O Si O O Si O Si O O O O Si O Si O O Si O O Si Si Si O O Si O O O O O Si Si O Si Si O Si Si Si O O O O O O O O O O O Hf Hf O Hf Hf O O O O O O O O O O O O O Hf O Hf O Hf O O O Hf O O O O Hf O O O O O Hf O Hf O Hf Hf Hf Hf Hf Hf Hf Hf O O O Hf Hf O O Hf O O O Hf O Hf Y O O V O Y O Y V O O O V O O Y O O O O O O V O", "tags": "101111010100111100110011010010011000100010010101010101110000000101001001112111112221212111222121222222121211122211112212112111112122122222221112111111111111111111111111", "positions_angstrom": [[1.351, 1.916, 10.153], [8.316, 8.392, 5.627], [5.212, 4.536, 12.269], [8.304, 7.233, 17.101], [2.465, 1.59, 11.319], [8.408, 4.858, 12.317], [6.318, 6.711, 5.448], [1.365, 3.563, 13.437], [1.421, 1.264, 5.702], [6.323, 0.852, 10.479], [6.534, 1.057, 6.127], [5.37, 5.598, 6.14], [4.452, 9.404, 10.496], [4.368, 5.15, 9.792], [8.617, 9.003, 11.673], [0.018, 3.381, 12.568], [9.181, 1.003, 5.768], [1.27, 0.757, 8.999], [7.7, 10.144, 12.342], [8.128, 2.224, 11.946], [0.269, 9.429, 5.903], [5.67, 9.144, 5.935], [8.291, 7.546, 12.299], [3.27, 7.458, 9.241], [2.613, 5.385, 7.743], [6.669, 6.1, 10.752], [7.86, 4.992, 8.304], [8.038, 2.604, 7.485], [5.164, 5.646, 11.137], [3.978, 0.631, 5.903], [2.709, 4.539, 6.359], [9.201, 6.222, 10.206], [3.581, 8.055, 10.724], [3.137, 3.019, 6.656], [5.168, 0.045, 8.2], [8.206, 8.943, 8.527], [1.148, 9.848, 9.765], [0.126, 0.5, 6.286], [1.202, 4.577, 5.766], [2.591, 0.856, 8.072], [2.553, 2.7, 12.545], [9.595, 8.329, 7.948], [6.825, 8.054, 6.209], [4.41, 7.01, 11.62], [2.78, 1.459, 6.571], [3.848, 1.385, 10.488], [8.992, 4.563, 5.965], [8.119, 6.193, 11.433], [10.44, 6.802, 5.974], [5.827, 1.356, 13.098], [10.389, 5.257, 6.447], [1.188, 9.519, 11.361], [3.793, 6.082, 8.584], [10.192, 9.306, 11.903], [9.383, 3.666, 10.148], [6.982, 1.067, 11.96], [3.939, 5.173, 5.471], [8.042, 10.459, 7.962], [7.034, 8.044, 7.838], [0.086, 0.824, 7.898], [4.993, 6.322, 7.54], [9.786, 8.22, 6.333], [7.77, 4.099, 6.955], [8.207, 8.963, 10.111], [9.235, 4.966, 9.174], [4.93, 0.305, 9.832], [6.305, 4.276, 6.296], [5.329, 0.082, 6.577], [9.108, 3.498, 11.752], [7.97, 1.132, 6.85], [10.423, 5.112, 8.082], [2.174, 8.261, 11.511], [4.422, 6.938, 20.593], [9.695, 10.43, 20.843], [5.688, 7.074, 24.498], [1.74, 0.046, 20.747], [4.484, 3.636, 20.856], [9.163, 3.342, 17.181], [7.939, 0.762, 14.735], [4.417, 5.176, 18.464], [8.451, 1.822, 22.735], [1.731, 8.819, 24.124], [4.317, 0.071, 23.025], [10.451, 5.713, 16.021], [9.564, 3.572, 23.025], [5.537, 4.029, 16.977], [5.729, 5.317, 22.542], [7.126, 3.584, 20.638], [9.384, 0.315, 17.015], [10.224, 8.918, 18.695], [8.13, 7.068, 24.55], [2.878, 0.07, 24.548], [3.202, 5.321, 22.736], [7.508, 1.508, 19.244], [0.437, 7.072, 24.496], [9.806, 3.516, 20.934], [5.688, 3.57, 24.5], [0.48, 8.818, 22.539], [2.878, 3.57, 24.552], [1.73, 5.32, 24.124], [8.129, 0.07, 24.548], [6.983, 8.819, 24.125], [6.928, 4.76, 15.688], [1.731, 1.818, 24.124], [9.944, 5.114, 19.074], [0.479, 5.321, 22.538], [1.676, 3.765, 20.727], [0.617, 8.812, 20.473], [4.027, 4.624, 15.763], [3.201, 1.821, 22.736], [8.453, 8.819, 22.735], [8.45, 5.321, 22.734], [5.989, 0.636, 15.025], [6.512, 9.424, 16.24], [10.16, 1.794, 18.982], [2.294, 6.668, 17.13], [8.129, 3.572, 24.552], [5.729, 1.812, 22.542], [3.622, 7.141, 18.7], [0.478, 1.811, 22.54], [3.084, 3.809, 19.24], [4.969, 2.67, 18.509], [6.981, 1.818, 24.126], [8.89, 0.025, 18.966], [3.168, 10.462, 19.303], [1.976, 5.036, 15.96], [0.859, 1.912, 20.569], [8.534, 5.161, 16.683], [4.316, 3.571, 23.028], [5.792, 2.069, 20.301], [2.878, 7.07, 24.55], [5.729, 8.818, 22.542], [4.658, 0.332, 20.538], [9.567, 0.071, 23.023], [6.981, 5.32, 24.126], [3.201, 8.82, 22.735], [0.438, 3.572, 24.494], [4.316, 7.072, 23.025], [5.688, 0.071, 24.498], [0.437, 0.07, 24.496], [5.483, 2.388, 15.69], [8.61, 3.342, 19.257], [1.952, 5.83, 19.649], [9.567, 7.071, 23.023], [0.177, 7.781, 16.776], [4.069, 10.404, 15.092], [9.581, 8.794, 15.128], [3.023, 9.831, 16.32], [1.932, 3.758, 17.508], [4.42, 3.552, 13.85], [1.93, 0.267, 12.091], [5.928, 5.412, 20.254], [9.363, 10.45, 15.291], [7.224, 4.71, 18.307], [2.526, 1.881, 19.366], [2.22, 0.524, 17.277], [0.496, 5.304, 20.409], [2.237, 4.899, 13.754], [7.37, 9.189, 18.827], [0.496, 2.068, 16.79], [1.876, 8.839, 15.704], [10.293, 6.95, 20.897], [5.664, 7.299, 17.997], [0.211, 0.788, 14.862], [2.371, 8.523, 19.552], [3.897, 9.147, 17.709], [6.925, 8.288, 17.457], [1.188, 3.157, 15.002]]}, "structure_after_r2SCAN": {"cell_angstrom": [10.5, 10.5, 30.0], "elements": "O O O O Si O O Si O O O Si O O Si O O Si O O O O O O O O O O Si O Si O Si O O Si O Si O O O O Si O Si O O Si O O Si Si Si O O Si O O O O O Si Si O Si Si O Si Si Si O O O O O O O O O O O Hf Hf O Hf Hf O O O O O O O O O O O O O Hf O Hf O Hf O O O Hf O O O O Hf O O O O O Hf O Hf O Hf Hf Hf Hf Hf Hf Hf Hf O O O Hf Hf O O Hf O O O Hf O Hf Y O O V O Y O Y V O O O V O O Y O O O O O O V O", "tags": "101111010100111100110011010010011000100010010101010101110000000101001001112111112221212111222121222222121211122211112212112111112122122222221112111111111111111111111111", "positions_angstrom": [[1.364, 1.932, 10.123], [8.316, 8.392, 5.627], [5.186, 4.459, 12.234], [8.316, 6.941, 16.83], [2.491, 1.592, 11.26], [8.458, 4.791, 12.311], [6.318, 6.711, 5.448], [1.398, 3.511, 13.32], [1.421, 1.264, 5.702], [6.362, 0.805, 10.424], [6.534, 1.057, 6.127], [5.37, 5.598, 6.14], [4.49, 9.382, 10.506], [4.37, 5.135, 9.778], [8.647, 8.935, 11.661], [0.04, 3.239, 12.492], [9.181, 1.003, 5.768], [1.27, 0.757, 8.999], [7.71, 10.075, 12.313], [8.154, 2.16, 11.888], [0.269, 9.429, 5.903], [5.67, 9.144, 5.935], [8.305, 7.492, 12.306], [3.285, 7.455, 9.253], [2.613, 5.385, 7.743], [6.684, 6.026, 10.781], [7.86, 4.992, 8.304], [8.038, 2.604, 7.485], [5.161, 5.596, 11.135], [3.978, 0.631, 5.903], [2.709, 4.539, 6.359], [9.208, 6.202, 10.219], [3.611, 8.038, 10.738], [3.137, 3.019, 6.656], [5.168, 0.045, 8.2], [8.206, 8.943, 8.527], [1.158, 9.853, 9.769], [0.126, 0.5, 6.286], [1.202, 4.577, 5.766], [2.591, 0.856, 8.072], [2.633, 2.743, 12.42], [9.595, 8.329, 7.948], [6.825, 8.054, 6.209], [4.44, 6.979, 11.616], [2.78, 1.459, 6.571], [3.877, 1.361, 10.45], [8.992, 4.563, 5.965], [8.136, 6.134, 11.449], [10.44, 6.802, 5.974], [5.857, 1.274, 13.011], [10.389, 5.257, 6.447], [1.214, 9.517, 11.363], [3.793, 6.082, 8.584], [10.214, 9.275, 11.888], [9.382, 3.642, 10.11], [7.028, 0.998, 11.891], [3.939, 5.173, 5.471], [8.042, 10.459, 7.962], [7.034, 8.044, 7.838], [0.086, 0.824, 7.898], [4.993, 6.322, 7.54], [9.786, 8.22, 6.333], [7.77, 4.099, 6.955], [8.223, 8.924, 10.108], [9.235, 4.966, 9.174], [4.949, 0.273, 9.816], [6.305, 4.276, 6.296], [5.329, 0.082, 6.577], [9.135, 3.434, 11.707], [7.97, 1.132, 6.85], [10.423, 5.112, 8.082], [2.214, 8.274, 11.527], [4.444, 6.617, 20.377], [9.701, 10.091, 20.597], [5.683, 6.738, 24.252], [1.741, -0.268, 20.488], [4.499, 3.301, 20.633], [9.201, 3.032, 16.933], [7.99, 0.65, 14.65], [4.432, 4.881, 18.268], [8.445, 1.486, 22.49], [1.725, 8.483, 23.878], [4.312, -0.266, 22.779], [10.461, 5.451, 15.838], [9.559, 3.236, 22.779], [5.564, 3.746, 16.813], [5.724, 4.981, 22.296], [7.151, 3.252, 20.393], [9.52, -0.0, 16.801], [10.248, 8.584, 18.454], [8.125, 6.732, 24.304], [2.873, -0.266, 24.303], [3.196, 4.984, 22.491], [7.524, 1.177, 18.987], [0.432, 6.736, 24.25], [9.817, 3.194, 20.687], [5.683, 3.234, 24.254], [0.475, 8.482, 22.293], [2.873, 3.234, 24.306], [1.725, 4.984, 23.878], [8.124, -0.267, 24.302], [6.977, 8.483, 23.88], [6.945, 4.413, 15.455], [1.725, 1.482, 23.878], [9.959, 4.788, 18.831], [0.473, 4.984, 22.292], [1.689, 3.45, 20.51], [0.638, 8.476, 20.232], [4.066, 4.311, 15.555], [3.196, 1.485, 22.49], [8.447, 8.483, 22.489], [8.445, 4.985, 22.488], [6.054, 0.346, 14.887], [6.56, 9.13, 15.997], [10.176, 1.482, 18.748], [2.316, 6.446, 16.937], [8.124, 3.235, 24.306], [5.723, 1.476, 22.296], [3.655, 6.856, 18.49], [0.473, 1.475, 22.294], [3.088, 3.503, 19.031], [4.983, 2.378, 18.315], [6.976, 1.482, 23.88], [8.931, -0.291, 18.731], [3.172, 10.166, 19.051], [2.025, 4.832, 15.786], [0.876, 1.598, 20.333], [8.555, 4.842, 16.449], [4.31, 3.235, 22.782], [5.82, 1.741, 20.071], [2.873, 6.734, 24.304], [5.724, 8.482, 22.296], [4.655, 0.02, 20.281], [9.562, -0.265, 22.777], [6.976, 4.984, 23.88], [3.196, 8.484, 22.489], [0.433, 3.236, 24.248], [4.311, 6.736, 22.779], [5.683, -0.265, 24.252], [0.432, -0.266, 24.25], [5.526, 2.038, 15.632], [8.634, 3.013, 19.012], [1.947, 5.538, 19.448], [9.562, 6.735, 22.777], [0.168, 7.54, 16.482], [4.128, 10.124, 14.843], [9.58, 8.598, 14.84], [3.072, 9.538, 16.061], [1.934, 3.516, 17.33], [4.624, 3.217, 13.735], [1.943, 0.293, 12.062], [5.949, 5.086, 20.056], [9.417, 10.254, 15.076], [7.256, 4.414, 18.076], [2.52, 1.577, 19.109], [2.286, 0.25, 17.005], [0.496, 4.982, 20.183], [1.983, 4.965, 13.658], [7.406, 8.87, 18.579], [0.593, 1.818, 16.581], [1.905, 8.572, 15.434], [10.262, 6.622, 20.651], [5.677, 6.989, 17.718], [0.258, 0.592, 14.628], [2.407, 8.22, 19.342], [3.923, 8.853, 17.466], [6.948, 7.976, 17.214], [1.41, 2.908, 14.82]]}, "run_times": ["melt and quench of 2 cells with the learned potential PET-MAD, 64 runs (168 atoms): 2,280 to 5,525 s each on 4 vCPUs (AMD EPYC, Intel Xeon).", "r²SCAN relaxation, 128 runs (168 atoms): 89 to 735 s each on 16 vCPUs (AMD EPYC, Intel Xeon).", "HSE06 single point, 4 runs (168 atoms): 454 to 712 s each on 16 vCPUs (AMD EPYC)."]}